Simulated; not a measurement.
{"formula": "HfZrZn3", "space_group": "Cmcm", "property": "plasma frequency and Fermi velocity", "method": {"name": "r²SCAN", "program": "The DFT code and BoltzTraP2 26.3.1", "known_error": "In our tests on 28 metals, its plasma frequencies missed the measured ones by 13% in the median and were mostly too high, most of all in the magnets Fe and FeSn, at 1.7 and 2.6 times the measured."}, "notes": ["BoltzTraP2 interpolated the bands from 1573 irreducible k-points. The sums over the Fermi surface are at 300 K, without spin–orbit coupling. The plasma frequency is Drude's, unscreened. All electrons are taken to have one mean free path λ, which isn't calculated. Correlations that make electrons heavier are left out."], "values": {"plasma_frequency_eV": 3.67, "rms_fermi_velocity_1e5_m_per_s": 3.58, "resistivity_times_mean_free_path_1e-16_ohm_m2": 14.0, "lowest_plasma_frequency_eV": 2.32, "highest_plasma_frequency_eV": 4.66, "resistivity_times_mean_free_path_along_best_axis_1e-16_ohm_m2": 9.74, "resistivity_times_mean_free_path_along_worst_axis_1e-16_ohm_m2": 32.1}, "structure": {"cell": {"a": 3.25, "b": 25.584, "c": 4.204}, "sites": [["Hf", "4c", 0, 0.2149, 0.25], ["Zr", "4c", 0, 0.9268, 0.25], ["Zn", "4c", 0, 0.3267, 0.25], ["Zn", "4c", 0, 0.5239, 0.25], ["Zn", "4c", 0, 0.6203, 0.25]], "relaxed_in": "r²SCAN", "starting_structure": "a calculated one from the Alexandria database"}, "ground_state": {"method": "r²SCAN", "program": "dft", "energy_above_hull_meV_per_atom": 29, "magnetic_order": "none"}, "notes_on_the_results": {"notes": ["The plasma frequency is 4.66 eV along a, 3.65 along c and 2.32 along b, with a root mean square of 3.67. On their own k-mesh, these sums have 0.71 states per eV and atom at the Fermi level.", "The resistivity times λ is 9.74 × 10⁻¹⁶ Ω m² along a, 12.4 along c and 32.1 along b, with a harmonic mean of 14.0."]}, "run_times": {"this_property": ["r²SCAN single point with band energies, 7 runs (10 atoms, 384 k-points): from 9 s (bands at 96 k-points) to 35 s (bands at 1,573 k-points) on 16 vCPUs (AMD EPYC), summing to 2.1 min.", "BoltzTraP2, band interpolation and Boltzmann transport, 4 runs (10 atoms, 8 bands): from 5 s (96 irreducible k-points) to 27 s (1,573 irreducible k-points) on 4 vCPUs (Intel Xeon), summing to 46 s.", "Together these used 36 vCPU-minutes."]}}